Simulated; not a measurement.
{"what": "Modifying a surface, as before an etch: added F, on bare RuAl(110)", "coverage": "8 F atoms in the cell, which is 8.0 per nm², or 1 for each (1×1) cell of the unreconstructed face", "series": "The coverage changes, through 1, 4, 8, 12, 16 and 24 in the cell.", "method": "Plane-wave PAW DFT in our DFT code, with a smooth cutoff centred on 570 eV, a Γ-centred 3×3 mesh, a dipole correction, and Gaussian smearing of 0.2 eV, extrapolated to zero. Slabs and gases were relaxed in r²SCAN+rVV10. RPBE and rev-vdW-DF2 are single points on the r²SCAN+rVV10 structures and lattice, and of those only rev-vdW-DF2 has dispersion. The cell keeps the untreated lattice, so a modified layer can be strained. Energies have no zero-point, thermal or spin–orbit terms, and none is a barrier. Each slab's energy had a search for lower electronic states, spin-polarised ones included. Each gas is the lowest of a few shapes, in each functional's own lowest spin, which needn't be the measured ground state.", "starting_surface": "Al₃₂Ru₃₂, over 100.2 Å². The slab was cut from the bulk crystal, with 4 atomic layers. The lowest 2 are held at the bulk's places. In r²SCAN+rVV10 this slab is slightly lower with weak magnetic moments, which may be an artefact of the functional.", "search": "Basin hopping with short anneals, on the learned potentials PET-MAD-XS and PET-MAD-S (1.6), which have no spin, tried 13,171 structures, with the added atoms on the surface, in its bonds and beneath it. From the lowest, 200 more were tried on another learned potential. The lowest structures at a neighbouring coverage (after a further search) and with other added elements were also tried here, first on a learned potential. The surface's own atoms could move, but none was added or lost. A structure didn't count if a molecule had come off, if two like added atoms had bonded, if one lay among the held atoms, or if it stood over 6 Å above the starting top. DFT calculated 20 of them and relaxed 3, with PET-MAD-S choosing the optimiser's steps. The lowest in this cell needn't be the real surface's form, nor one that it can reach.", "known_errors": "This kind's check against measurements passed for structures, and missed for energies and levels. In r²SCAN+rVV10, 25 bond lengths of adatoms on metals, Si and Ge were off by a mean 1.3% (0.03 Å), and the commonest site was right in all 30 layers, though for I on Ni(100) the lowest structure was a rebuilt one, and not the measured overlayer. It overbound H, O, Cl and I on metals by a mean 12% of the bond to the free atom (0.41 eV in 14 cases, against a mark of 8%), and by 28% in the four with a halogen. On those 14, rev-vdW-DF2 erred by 12% and RPBE by 5%. They take the lowest calculated coverage, which can be below the measured one. In r²SCAN+rVV10, eight changes of a work function, ionisation energy or electron affinity were off by a mean 38% (0.51 eV, against a mark of 25%), and 11 of 12 measured signs were right. The largest error was 87% (2.6 eV), for O on diamond, where the search found a rebuilt layer that the real surface needn't have. Against nine measured enthalpies of reactions among main-group gases, the bare electronic energies were off by a mean 2% (0.16 eV) in r²SCAN+rVV10, 8% in RPBE, 5% in rev-vdW-DF2 and 2% in HSE06. Against four of tungsten's fluorides, which also lack spin–orbit coupling, r²SCAN+rVV10 overbound by a mean 7% (0.9 eV). Removal energies haven't been checked against measurements, and aren't etch rates. They can jump by several eV between coverages, with how well the hole heals. Of about 1,600 whose remaining atoms another calculation also reached, a fifth were over 10% lower with the rest in its lowest known form. RPBE's removal energies can be far below the others'. In one test each on Si, TiN and HfO₂, relaxing the slabs in RPBE at its own volume raised them by 1, 5 and 19% (up to 0.65 eV), which closed under a fifth of that difference. A second search, twice as hard and from another seed, ended over 0.05 eV a cell above or below the first in 3 of 78 plain overlayers, and in 33 of 76 rebuilt layers. Those 33 differed by a median 3% of the mean reaction energy (0.04 eV), and four by over 10%. On the same structures and one k-point, VASP differed from our DFT code by a mean 0.7% in both 173 reaction energies (0.01 eV) and 100 removal energies (0.03 eV). Lower structures can still have been missed. A rebuilt layer's shift of levels depends on the structure that its search ended in, which all the methods share. In 76 such layers a second search moved it by a mean 22% (0.24 eV) in r²SCAN+rVV10, and by up to 2 eV, with a change of sign. It moved 78 plain overlayers' shifts by a mean 4%, and seven of those by 0.05 to 0.5 eV.", "doubts": ["Some of these results are doubtful; see the notes after them."], "lowest_structure_in_r²SCAN+rVV10": "Back bonds broken in the cell: 28. Added atoms that lie beneath a neighbour: 0. Atoms other than H, N, O, S and halogens that lie over 1.2 Å from the starting places that they best match: 4 Al (up to 2.5 Å; 4 lifted by over 1.5 Å, and at most 1.7) and 4 Ru (up to 2.4 Å). With so many moved, another matching of the atoms could give far fewer broken and new bonds. New bonds among the surface's own atoms: 16 Ru–Ru.", "reaction_energies_eV (negative is downhill)": [{"reaction": "1/2 F₂(g) → F(surface)", "mean_from_the_starting_surface": {"r²SCAN+rVV10": -4.26, "RPBE": -3.7, "rev-vdW-DF2": -4.09}, "methods_on_its_sign": "they agree", "mean_from_4_to_8_in_the_cell": {"r²SCAN+rVV10": -4.54, "RPBE": -3.98, "rev-vdW-DF2": -4.42}}, {"reaction": "F(g) → F(surface)", "mean_from_the_starting_surface": {"r²SCAN+rVV10": -5.12, "RPBE": -4.68, "rev-vdW-DF2": -5.26}, "methods_on_its_sign": "they agree"}, {"reaction": "HF(g) → F(surface) + 1/2 H₂(g)", "mean_from_the_starting_surface": {"r²SCAN+rVV10": -1.44, "RPBE": -1.0, "rev-vdW-DF2": -1.37}, "methods_on_its_sign": "they agree"}], "taking_off_an_atom": {"about": "The energy to take one atom of the surface into the gas, alone or with ligands from within 5 Å. PET-MAD-S ranked up to 12 unlike atoms that have enough within that reach, mostly with only their own and the nearest others, and DFT relaxed what the easiest of those left behind. That had no further search, so each value is an upper bound on its reaction's energy in this cell. A lone atom was taken from a modified site. Bonds and moves are net changes, since a like atom can drop into the hole. Only these products were tried.", "from_this_surface": [{"leaves_as": "RuF₅(g)", "its_unpaired_electrons_in_r²SCAN+rVV10": 3, "energy_eV": {"r²SCAN+rVV10": 14.32, "RPBE": 12.41, "rev-vdW-DF2": 14.16}, "methods_on_the_sign": "they agree", "bonds_cut": {"Al–F": 10, "Ru–Ru": 4, "Al–Ru": 2}, "net_bonds_gained_by_the_rest": {"Al–Ru": 5, "Al–Al": 4}, "its_ligands": "It had none of its 5 ligands, and took 5 from other atoms.", "atoms_tried": 1, "largest_move_of_the_rest_Å": 2.51, "doubts": ["Some of these results are doubtful; see the notes after them."], "notes_on_the_results": {"doubts": ["It's magnetic in r²SCAN+rVV10 (4.7 μB over all atoms) but hardly or not at all in RPBE, so that may be r²SCAN's known excess of magnetism.", "In r²SCAN+rVV10 the program warned of: unconfirmed state.", "In RPBE the program warned of: unconfirmed state.", "In rev-vdW-DF2 the program warned of: unconfirmed state."]}}, {"leaves_as": "AlF₃(g)", "its_unpaired_electrons_in_r²SCAN+rVV10": 0, "energy_eV": {"r²SCAN+rVV10": 4.22, "RPBE": 2.89, "rev-vdW-DF2": 3.76}, "methods_on_the_sign": "they agree", "bonds_cut": {"Al–F": 3, "Al–Ru": 2}, "its_ligands": "It had 3 of its 3 ligands already.", "atoms_tried": 2, "largest_move_of_the_rest_Å": 0.61, "doubts": ["Some of these results are doubtful; see the notes after them."], "notes_on_the_results": {"doubts": ["It's magnetic in r²SCAN+rVV10 (4.2 μB over all atoms) but hardly or not at all in RPBE, so that may be r²SCAN's known excess of magnetism."]}}], "from_the_starting_surface": [{"leaves_as": "Ru(g)", "its_unpaired_electrons_in_r²SCAN+rVV10": 4, "energy_eV": {"r²SCAN+rVV10": 7.37, "RPBE": 6.73, "rev-vdW-DF2": 7.73}, "methods_on_the_sign": "they agree", "bonds_cut": {"Al–Ru": 6}, "atoms_tried": 1, "largest_move_of_the_rest_Å": 0.07, "doubts": ["Some of these results are doubtful; see the notes after them."], "notes_on_the_results": {"doubts": ["It's magnetic in r²SCAN+rVV10 (4.3 μB over all atoms) but hardly or not at all in RPBE, so that may be r²SCAN's known excess of magnetism."]}}]}, "the_modified_layer": {"about": "All in r²SCAN+rVV10, as means over each group. For the surface's own atoms, two numbers are the values before and after the modification. Bonds are judged by distance. A back bond joins two of the starting surface's atoms, other than H and terminal groups, and counts as broken once it's 25% longer or another atom has gone into it. ICOHP (more negative for a stronger covalent bond, and not a bond energy) and the bond order ICOBI come from our DFT code's own, still provisional projection, and compare only between bonds of the same elements. Bader's charges are left out where their basins are in doubt. Löwdin's depend on the projection, and show only trends.", "added_atoms": [{"atoms": "8 F, bonded to 2 Al", "height_over_those_Å": 0.85, "Bader_charge_e": -0.95, "Löwdin_charge_e": -0.47, "F–Al": {"length_Å": 1.855, "range_Å": [1.8, 1.94], "ICOHP_eV": -4.53, "ICOBI": 0.36}}], "lowest_and_highest_added_atom_over_the_starting_top_Å": [1.43, 2.86], "mean_distance_to_the_nearest_like_added_atom_Å": {"F": 2.51}, "the_surface's_atoms": [{"atoms": "4 Al, bonded to 1 F of the added atoms", "rise_Å": 0.0, "Bader_charge_e": [1.72, 1.92], "change_of_Löwdin_charge_e": 0.29, "back_bonds_an_atom": {"before": 6.0, "kept": 4.0, "broken": 2.0}, "kept_back_bonds": {"to": "Ru", "length_Å": [2.571, 2.551], "ICOHP_eV": [-1.8, -1.96], "ICOBI": [0.322, 0.371]}}, {"atoms": "4 lifted Al, bonded to 3 F of the added atoms", "rise_Å": 1.75, "Bader_charge_e": [1.72, 2.18], "change_of_Löwdin_charge_e": 0.89, "back_bonds_an_atom": {"before": 6.0, "kept": 2.0, "broken": 4.0}, "kept_back_bonds": {"to": "Ru", "length_Å": [2.578, 2.74], "ICOHP_eV": [-2.08, -2.22], "ICOBI": [0.394, 0.423]}}], "broken_back_bonds_in_the_cell": 28, "the_cell's_net_and_summed_absolute_moments_μB": {"before": [0.01, 6.2], "after": [0.65, 3.4], "note": "2.4 of that last sum lies on the held atoms at the slab's back, and not in the modified layer."}}, "levels_eV": {"work_function_before_and_after": {"r²SCAN+rVV10": [4.83, 4.42], "RPBE": [4.58, 4.26], "rev-vdW-DF2": [4.93, 4.6]}, "its_change": {"r²SCAN+rVV10": -0.41, "RPBE": -0.33, "rev-vdW-DF2": -0.33}}, "other_structures": {"others_that_r²SCAN+rVV10_relaxed_to_within_0.01_to_0.2_eV_a_cell": 2}, "structure": {"about": "Relaxed in r²SCAN+rVV10, in Cartesian Å, and without its 32 deepest atoms.", "cell": [[11.907, 0.0, 0.0], [-5.954, 8.42, 0.0], [0.0, 0.0, 26.0]], "added": ["F 5.19 8.07 11.16", "F -0.76 8.07 11.16", "F -3.74 8.07 11.16", "F 2.21 8.07 11.16", "F 6.90 1.28 9.73", "F 9.88 1.28 9.73", "F 0.95 1.28 9.73", "F 3.93 1.28 9.73"], "others": ["Al 3.62 7.94 10.03", "Al -5.31 7.94 10.03", "Al -2.33 7.94 10.03", "Al 0.64 7.94 10.03", "Al 7.36 2.37 8.28", "Al -1.57 2.37 8.28", "Al 1.41 2.37 8.28", "Al 4.39 2.37 8.28", "Ru 1.54 6.53 8.28", "Ru 4.52 6.53 8.28", "Ru -4.41 6.53 8.28", "Ru -1.44 6.53 8.28", "Ru 2.98 4.49 8.24", "Ru 5.96 4.49 8.24", "Ru -2.97 4.49 8.24", "Ru 0.00 4.49 8.24", "Ru 2.94 2.09 6.28", "Ru 5.92 2.09 6.28", "Ru 8.90 2.09 6.28", "Ru -0.03 2.09 6.28", "Al 7.44 0.01 6.22", "Al 10.42 0.01 6.22", "Al 1.49 0.01 6.22", "Al 4.46 0.01 6.22", "Ru 0.03 6.32 6.20", "Ru 3.01 6.32 6.20", "Ru 5.98 6.32 6.20", "Ru -2.95 6.32 6.20", "Al 4.47 4.19 6.16", "Al 7.44 4.19 6.16", "Al -1.49 4.19 6.16", "Al 1.49 4.19 6.16"]}, "notes_on_the_results": {"doubts": ["It's magnetic in r²SCAN+rVV10 (3.4 μB over all atoms) but hardly or not at all in RPBE, so that may be r²SCAN's known excess of magnetism.", "Of the starting surface: It's magnetic in r²SCAN+rVV10 (6.2 μB over all atoms) but hardly or not at all in RPBE, so that may be r²SCAN's known excess of magnetism."]}, "run_times": ["r²SCAN+rVV10 relaxation of the starting surface in our DFT code, with other functionals' single points (64 atoms): 1,956 s on 16 vCPUs (AMD EPYC).", "r²SCAN+rVV10 relaxations of a gas in our DFT code, with other functionals' single points, 7 runs (1 to 6 atoms): 29 to 1,851 s each on 8 vCPUs (AMD EPYC).", "relaxations with the treatment undone, on the learned potential PET-MAD-S (1.6): 21 s on 32 vCPUs (Intel Xeon).", "r²SCAN+rVV10 relaxations of the surfaces that products leave behind, in our DFT code, with other functionals' single points, 2 runs (63 to 68 atoms): 566 to 5,424 s each on 32 vCPUs (AMD EPYC, Intel Xeon).", "basin hopping on the learned potentials PET-MAD-XS and PET-MAD-S (1.6), 3 runs (72 atoms): 820 to 1,137 s each on 16 vCPUs (Intel Xeon).", "random changes to structures, with no calculation: 5 s on 4 vCPUs (AMD EPYC).", "relaxations with a learned potential, and not DFT, 2 runs (72 atoms): 1 to 27 s each on one shared H100.", "r²SCAN+rVV10 relaxations of a coverage's candidates in our DFT code, with other functionals' single points (72 atoms): 10,421 s on 32 vCPUs (Intel Xeon)."]}